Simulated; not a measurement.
{"material": "amorphous Sc₀.₅Ti₀.₅O₁.₀₇N₀.₄₆ on In₂AsP", "family": "amorphous insulators on silicon, germanium and other cubic channels", "design": {"channel": "In2AsP", "host": "Ti", "guest": "Sc", "share": 0.5, "nitrogen": 0.3}, "what": "one periodic stack of amorphous Sc₀.₅Ti₀.₅O₁.₀₇N₀.₄₆ and In₂AsP(001), with two interfaces", "formula": "In48Sc31Ti31As20N31O74P20", "method": "A stack is periodic, with two abrupt interfaces on In₂AsP(001), and has no native oxide, interlayer, hydrogen or fixed charge. Both of the channel's faces end in In. The insulator has just enough extra anions to take the electrons of the faces' cut bonds. The channel is an unstrained, ordered cell of eight atoms, and not a random alloy. The insulator was melted and quenched between the faces by the learned potential PET-MAD, with every mass set to 25 u, under restraints that keep the channel whole, its back bonds free of anions, the anions apart and the film unpolarised. Then r²SCAN relaxed it for up to about eight steps at one k-point, with the channel's inner planes held, and lined up the two sides by the potentials at their atoms. The insulator's edges are medians over 6 cells of the glass alone, which PET-MAD quenched and r²SCAN relaxed. They are from PBE0 with 1/ε∞ of exact exchange, in one snapshot of PET-MAD's zero-point and 300 K vibrations. The channel's edges are HSE06's at r²SCAN's lattice, with the valence edge raised as spin–orbit coupling raises r²SCAN's. The code is our DFT code, but for the channel's lattice and spin–orbit shift and the glass's ε∞, which are VASP's.", "check_against_measurements": {"summary": "This method failed its check, against internal photoemission from one group on 12 channels and photoemission from seven groups on silicon. Between channels, a change in the insulator's conduction edge over the channel's valence edge was 0.68 eV off (root mean square), where 0.5 was allowed and predicting no change gives 0.70. A change of insulator was 0.69 eV off for electrons, against 0.64, and 0.87 for holes, against 0.92. Without silica, both were about twice as far off as predicting no change. Against internal photoemission, the conduction edges of insulators other than silica lay 0.5 eV too low on silicon, on average, and 0.5 eV too high on germanium. Barriers for holes were 0.7 eV too high on average, and Al₂O₃'s and HfO₂'s on silicon 0.9 to 2.3 eV too high. Nine of the alloy channels weren't compared, SiGe among them. The channel's gap, which the barrier for electrons subtracts, is unchecked, as are the density, the permittivity and the bonds.", "properties": {}}, "caveats": ["The potential feels no long-range field, and it sets where the ions near the interface end up, and so the interface's dipole. Melting eight pairs again in r²SCAN moved their mean barriers by up to 0.7 eV, and the standard errors leave that out.", "A stack has a gap if r²SCAN gives it over 0.3 eV at its one k-point. The others are averaged in, and the mean is unsound if they are the majority.", "By our own rule, a cell is partly crystallised if its cations' strongest Bragg peak is over half a perfect crystal's. Glassy ones have 0.15 to 0.4 of it, and some lie between.", "The hybrid's gaps of these glasses can miss those of real films by about 2 eV either way. Silica's is 9.9 eV against a measured 8.9 (Afanas'ev and Stesmans, 2000)."], "this_stack": {"electron_barrier_ev": 1.602, "hole_barrier_ev": 1.344, "r2scan_gap_at_one_k_point_ev": 1.377}, "mean_of_all_stacks": {"electron_barrier_ev": 1.579, "hole_barrier_ev": 1.369, "percent_with_a_gap": 90.0}, "partly_crystallised": false, "strongest_bragg_peak_of_the_cations": 0.231, "mean_atom_of_the_channel_faces": {"bonds_to_insulator_anions": 2.188, "bonds_to_insulator_cations": 0.438, "bonds_along_the_face": 0.0, "share_with_under_four_bonds": 0.062}, "largest_force_left_ev_angstrom": 0.055, "quench_ps": 13.8, "structure_from_learned_potential": {"lattice_angstrom": [[12.012, 0.0, 0.0], [0.0, 12.012, 0.0], [0.0, 0.0, 32.315]], "sites_fractional": [["In", 0.0163, 0.0228, 0.4689], ["In", 0.2687, 0.2223, 0.4751], ["In", 0.9953, 0.4581, 0.463], ["In", 0.2481, 0.7971, 0.4663], ["In", 0.476, 0.9773, 0.4771], ["In", 0.7438, 0.2937, 0.4569], ["In", 0.5146, 0.5078, 0.4643], ["In", 0.7357, 0.7356, 0.4767], ["P", 0.1414, 0.3551, 0.4214], ["As", 0.3887, 0.1162, 0.4202], ["P", 0.1167, 0.8894, 0.4159], ["As", 0.3705, 0.6397, 0.4238], ["P", 0.614, 0.3899, 0.4081], ["As", 0.8689, 0.1334, 0.4217], ["P", 0.6211, 0.8704, 0.429], ["As", 0.8857, 0.6298, 0.4251], ["In", 0.0055, 0.2481, 0.3725], ["In", 0.2491, 0.0044, 0.3712], ["In", 0.0031, 0.7498, 0.3724], ["In", 0.2471, 0.5009, 0.375], ["In", 0.502, 0.2466, 0.3696], ["In", 0.7442, 0.9991, 0.3757], ["In", 0.5051, 0.7513, 0.374], ["In", 0.7571, 0.5139, 0.3716], ["P", 0.125, 0.125, 0.3252], ["As", 0.375, 0.375, 0.3252], ["P", 0.125, 0.625, 0.3252], ["As", 0.375, 0.875, 0.3252], ["P", 0.625, 0.125, 0.3252], ["As", 0.875, 0.375, 0.3252], ["P", 0.625, 0.625, 0.3252], ["As", 0.875, 0.875, 0.3252], ["In", 0.004, 0.0, 0.2788], ["In", 0.246, 0.25, 0.2788], ["In", 0.004, 0.5, 0.2788], ["In", 0.246, 0.75, 0.2788], ["In", 0.504, 0.0, 0.2788], ["In", 0.746, 0.25, 0.2788], ["In", 0.504, 0.5, 0.2788], ["In", 0.746, 0.75, 0.2788], ["P", 0.125, 0.375, 0.2323], ["As", 0.375, 0.125, 0.2323], ["P", 0.125, 0.875, 0.2323], ["As", 0.375, 0.625, 0.2323], ["P", 0.625, 0.375, 0.2323], ["As", 0.875, 0.125, 0.2323], ["P", 0.625, 0.875, 0.2323], ["As", 0.875, 0.625, 0.2323], ["In", 0.004, 0.25, 0.1859], ["In", 0.246, 0.0, 0.1859], ["In", 0.004, 0.75, 0.1859], ["In", 0.246, 0.5, 0.1859], ["In", 0.504, 0.25, 0.1859], ["In", 0.746, 0.0, 0.1859], ["In", 0.504, 0.75, 0.1859], ["In", 0.746, 0.5, 0.1859], ["P", 0.125, 0.125, 0.1394], ["As", 0.375, 0.375, 0.1394], ["P", 0.125, 0.625, 0.1394], ["As", 0.375, 0.875, 0.1394], ["P", 0.625, 0.125, 0.1394], ["As", 0.875, 0.375, 0.1394], ["P", 0.625, 0.625, 0.1394], ["As", 0.875, 0.875, 0.1394], ["In", 0.0131, 0.9967, 0.0911], ["In", 0.2519, 0.2431, 0.0901], ["In", 0.0016, 0.5015, 0.0936], ["In", 0.2442, 0.755, 0.0934], ["In", 0.5, 0.0092, 0.0895], ["In", 0.7422, 0.2532, 0.0946], ["In", 0.5043, 0.4982, 0.093], ["In", 0.7509, 0.7465, 0.0934], ["P", 0.1263, 0.3769, 0.047], ["As", 0.3766, 0.1336, 0.0342], ["P", 0.1408, 0.8804, 0.0407], ["As", 0.3871, 0.6381, 0.0484], ["P", 0.6196, 0.3666, 0.0441], ["As", 0.894, 0.1538, 0.0505], ["P", 0.6443, 0.8887, 0.0516], ["As", 0.8787, 0.6237, 0.0443], ["In", 0.9912, 0.2866, 0.9953], ["In", 0.2823, 0.9781, 0.9834], ["In", 0.0352, 0.7296, 0.0007], ["In", 0.2357, 0.5268, 0.0123], ["In", 0.539, 0.2427, 0.9845], ["In", 0.7716, 0.023, 0.0089], ["In", 0.5161, 0.7746, 0.0041], ["In", 0.7251, 0.5083, 0.0033], ["N", 0.8978, 0.4517, 0.7108], ["O", 0.5555, 0.296, 0.9214], ["N", 0.8201, 0.6891, 0.8992], ["N", 0.4781, 0.0896, 0.7167], ["O", 0.9602, 0.3884, 0.5936], ["O", 0.6865, 0.2246, 0.7386], ["N", 0.8369, 0.5806, 0.6353], ["O", 0.0911, 0.892, 0.5124], ["O", 0.1109, 0.7639, 0.7696], ["O", 0.2695, 0.5347, 0.5842], ["N", 0.2339, 0.925, 0.8354], ["Sc", 0.8705, 0.4997, 0.9044], ["Sc", 0.9939, 0.7422, 0.8915], ["O", 0.0808, 0.2064, 0.7656], ["N", 0.0653, 0.6435, 0.5793], ["Sc", 0.9477, 0.6872, 0.7799], ["Ti", 0.1107, 0.7557, 0.7097], ["Sc", 0.4248, 0.7594, 0.7742], ["Sc", 0.4231, 0.9244, 0.7033], ["Sc", 0.0569, 0.9233, 0.6395], ["Ti", 0.8534, 0.5887, 0.6911], ["O", 0.0483, 0.0497, 0.5817], ["Sc", 0.5997, 0.7435, 0.6725], ["N", 0.434, 0.8989, 0.9684], ["N", 0.8611, 0.5768, 0.5452], ["Ti", 0.7466, 0.4791, 0.522], ["N", 0.3205, 0.705, 0.6285], ["Sc", 0.246, 0.1044, 0.8678], ["O", 0.7107, 0.4249, 0.576], ["Sc", 0.0348, 0.0409, 0.9218], ["Sc", 0.9309, 0.9551, 0.7279], ["O", 0.1504, 0.4086, 0.7353], ["N", 0.0802, 0.153, 0.8719], ["Ti", 0.0544, 0.4279, 0.6956], ["O", 0.0816, 0.9071, 0.7068], ["O", 0.1885, 0.8651, 0.586], ["Ti", 0.3999, 0.2244, 0.7043], ["N", 0.0143, 0.2835, 0.6769], ["Sc", 0.7445, 0.9403, 0.6501], ["O", 0.5748, 0.0341, 0.9008], ["O", 0.2381, 0.6759, 0.7099], ["Ti", 0.3705, 0.6437, 0.6815], ["N", 0.247, 0.1905, 0.7052], ["N", 0.9849, 0.354, 0.8494], ["O", 0.9856, 0.7883, 0.83], ["O", 0.5284, 0.9816, 0.5412], ["O", 0.1293, 0.5003, 0.65], ["O", 0.7439, 0.0035, 0.5917], ["O", 0.5374, 0.326, 0.6896], ["O", 0.1871, 0.257, 0.6091], ["Ti", 0.1657, 0.633, 0.6242], ["Ti", 0.2572, 0.1421, 0.6371], ["N", 0.1058, 0.4766, 0.5165], ["O", 0.598, 0.7053, 0.7904], ["Ti", 0.3502, 0.9979, 0.7995], ["O", 0.6176, 0.6434, 0.9875], ["O", 0.3647, 0.6406, 0.8124], ["O", 0.1448, 0.1168, 0.4985], ["Sc", 0.3241, 0.3913, 0.8792], ["Ti", 0.2709, 0.8558, 0.8879], ["N", 0.3828, 0.2424, 0.6435], ["O", 0.6421, 0.9096, 0.7038], ["O", 0.7713, 0.31, 0.6458], ["N", 0.3224, 0.0438, 0.5935], ["O", 0.5168, 0.6208, 0.6462], ["Sc", 0.8273, 0.878, 0.9278], ["O", 0.1728, 0.7409, 0.8948], ["O", 0.4139, 0.7993, 0.8756], ["O", 0.4902, 0.8791, 0.6302], ["O", 0.7032, 0.7897, 0.6227], ["N", 0.4644, 0.463, 0.8482], ["N", 0.4641, 0.7523, 0.7124], ["Sc", 0.2886, 0.4005, 0.6277], ["O", 0.28, 0.1306, 0.8005], ["Ti", 0.0878, 0.462, 0.8412], ["Sc", 0.8424, 0.2725, 0.7061], ["N", 0.1342, 0.6047, 0.9703], ["O", 0.7075, 0.6439, 0.7098], ["Ti", 0.239, 0.5453, 0.527], ["Sc", 0.6195, 0.4456, 0.8894], ["O", 0.6231, 0.0889, 0.9829], ["N", 0.6644, 0.8411, 0.9462], ["O", 0.6192, 0.2224, 0.8262], ["N", 0.4566, 0.427, 0.5987], ["O", 0.9418, 0.9301, 0.884], ["O", 0.2367, 0.4059, 0.8188], ["Sc", 0.8652, 0.9342, 0.828], ["Ti", 0.997, 0.5114, 0.558], ["O", 0.3205, 0.9265, 0.501], ["O", 0.3263, 0.9008, 0.7546], ["N", 0.5892, 0.6318, 0.8864], ["O", 0.0015, 0.5362, 0.8004], ["Sc", 0.5144, 0.1774, 0.8751], ["N", 0.215, 0.9816, 0.9205], ["O", 0.3521, 0.227, 0.8843], ["O", 0.6074, 0.3745, 0.5032], ["Sc", 0.5417, 0.9076, 0.8583], ["N", 0.7085, 0.8648, 0.8387], ["Ti", 0.4328, 0.6179, 0.8684], ["Ti", 0.4563, 0.1078, 0.5662], ["Sc", 0.7181, 0.6928, 0.8446], ["O", 0.5125, 0.5202, 0.7526], ["O", 0.733, 0.7847, 0.5396], ["N", 0.7255, 0.5035, 0.9382], ["Sc", 0.2297, 0.2793, 0.7676], ["N", 0.848, 0.3952, 0.4917], ["Sc", 0.6706, 0.8675, 0.7747], ["Ti", 0.8992, 0.015, 0.5675], ["Ti", 0.5192, 0.3148, 0.6314], ["O", 0.6563, 0.5852, 0.4912], ["O", 0.4991, 0.7021, 0.566], ["N", 0.5747, 0.2081, 0.5906], ["N", 0.3336, 0.5609, 0.9074], ["Sc", 0.8516, 0.4415, 0.8023], ["N", 0.7035, 0.1057, 0.6648], ["O", 0.1032, 0.0891, 0.6547], ["O", 0.2898, 0.9336, 0.6648], ["Ti", 0.7218, 0.1633, 0.6126], ["Ti", 0.0792, 0.169, 0.7072], ["Sc", 0.3835, 0.4824, 0.7934], ["Ti", 0.6813, 0.6639, 0.9321], ["O", 0.9009, 0.9261, 0.6646], ["Ti", 0.0909, 0.7904, 0.554], ["Ti", 0.1791, 0.5774, 0.9164], ["O", 0.97, 0.8021, 0.9491], ["Sc", 0.57, 0.3525, 0.7484], ["O", 0.9439, 0.3693, 0.9393], ["O", 0.8766, 0.0143, 0.9573], ["O", 0.0138, 0.9866, 0.7907], ["O", 0.9529, 0.8493, 0.5818], ["O", 0.8539, 0.2772, 0.7828], ["O", 0.8403, 0.1034, 0.8295], ["N", 0.1594, 0.4103, 0.8989], ["Ti", 0.7362, 0.1746, 0.7959], ["Ti", 0.4348, 0.6028, 0.5991], ["O", 0.033, 0.5763, 0.8828], ["Ti", 0.0538, 0.2945, 0.903], ["O", 0.0963, 0.7544, 0.6509], ["Ti", 0.5707, 0.9629, 0.9518], ["Ti", 0.6331, 0.0806, 0.716], ["O", 0.3739, 0.4693, 0.5099], ["O", 0.9241, 0.118, 0.7185], ["Ti", 0.341, 0.8801, 0.6179], ["Sc", 0.4799, 0.3482, 0.54], ["O", 0.8447, 0.8489, 0.7658], ["Sc", 0.9863, 0.1894, 0.8169], ["O", 0.7657, 0.459, 0.8571], ["O", 0.7028, 0.442, 0.7676], ["O", 0.5031, 0.9023, 0.7954], ["O", 0.7955, 0.6186, 0.7933], ["Ti", 0.6518, 0.5862, 0.7592], ["Sc", 0.2041, 0.0098, 0.5417], ["Sc", 0.0209, 0.2176, 0.6131], ["O", 0.4255, 0.0379, 0.8487], ["O", 0.066, 0.1882, 0.9513], ["O", 0.8891, 0.0179, 0.5146], ["O", 0.3999, 0.3189, 0.7566], ["Sc", 0.6018, 0.8399, 0.5722], ["O", 0.2078, 0.6966, 0.5177], ["O", 0.8709, 0.166, 0.5903], ["Ti", 0.8186, 0.4322, 0.614], ["N", 0.3927, 0.1981, 0.5267], ["Ti", 0.1026, 0.8751, 0.8068], ["Sc", 0.837, 0.7128, 0.5858], ["O", 0.9724, 0.6769, 0.7157], ["O", 0.7018, 0.0358, 0.7687], ["O", 0.3469, 0.4962, 0.6725]]}, "structure_after_r2scan": {"lattice_angstrom": [[12.012, 0.0, 0.0], [0.0, 12.012, 0.0], [0.0, 0.0, 32.315]], "sites_fractional": [["In", 0.0067, 0.0104, 0.4684], ["In", 0.2562, 0.2131, 0.4758], ["In", 0.9842, 0.4486, 0.4623], ["In", 0.2341, 0.7886, 0.4665], ["In", 0.4652, 0.9687, 0.477], ["In", 0.7283, 0.287, 0.456], ["In", 0.5046, 0.4999, 0.4638], ["In", 0.7272, 0.7276, 0.4763], ["P", 0.1357, 0.3497, 0.4212], ["As", 0.3844, 0.1139, 0.4211], ["P", 0.1118, 0.8865, 0.4142], ["As", 0.3651, 0.6368, 0.4242], ["P", 0.6073, 0.3894, 0.406], ["As", 0.8622, 0.1294, 0.4225], ["P", 0.6154, 0.8662, 0.4288], ["As", 0.8821, 0.6266, 0.4256], ["In", 0.0003, 0.243, 0.3729], ["In", 0.2475, 0.0026, 0.3716], ["In", 0.9994, 0.7458, 0.3721], ["In", 0.2443, 0.4978, 0.3756], ["In", 0.4975, 0.2419, 0.3696], ["In", 0.7404, 0.9953, 0.376], ["In", 0.5016, 0.7475, 0.3745], ["In", 0.755, 0.5121, 0.3719], ["P", 0.125, 0.125, 0.3252], ["As", 0.375, 0.375, 0.3252], ["P", 0.125, 0.625, 0.3252], ["As", 0.375, 0.875, 0.3252], ["P", 0.625, 0.125, 0.3252], ["As", 0.875, 0.375, 0.3252], ["P", 0.625, 0.625, 0.3252], ["As", 0.875, 0.875, 0.3252], ["In", 0.004, 0.0, 0.2788], ["In", 0.246, 0.25, 0.2788], ["In", 0.004, 0.5, 0.2788], ["In", 0.246, 0.75, 0.2788], ["In", 0.504, 0.0, 0.2788], ["In", 0.746, 0.25, 0.2788], ["In", 0.504, 0.5, 0.2788], ["In", 0.746, 0.75, 0.2788], ["P", 0.125, 0.375, 0.2323], ["As", 0.375, 0.125, 0.2323], ["P", 0.125, 0.875, 0.2323], ["As", 0.375, 0.625, 0.2323], ["P", 0.625, 0.375, 0.2323], ["As", 0.875, 0.125, 0.2323], ["P", 0.625, 0.875, 0.2323], ["As", 0.875, 0.625, 0.2323], ["In", 0.004, 0.25, 0.1859], ["In", 0.246, 0.0, 0.1859], ["In", 0.004, 0.75, 0.1859], ["In", 0.246, 0.5, 0.1859], ["In", 0.504, 0.25, 0.1859], ["In", 0.746, 0.0, 0.1859], ["In", 0.504, 0.75, 0.1859], ["In", 0.746, 0.5, 0.1859], ["P", 0.125, 0.125, 0.1394], ["As", 0.375, 0.375, 0.1394], ["P", 0.125, 0.625, 0.1394], ["As", 0.375, 0.875, 0.1394], ["P", 0.625, 0.125, 0.1394], ["As", 0.875, 0.375, 0.1394], ["P", 0.625, 0.625, 0.1394], ["As", 0.875, 0.875, 0.1394], ["In", 0.0134, 0.9952, 0.0907], ["In", 0.2527, 0.2417, 0.0895], ["In", 0.0026, 0.4998, 0.0929], ["In", 0.2445, 0.7531, 0.0924], ["In", 0.4993, 0.0088, 0.0889], ["In", 0.7422, 0.2524, 0.0941], ["In", 0.5038, 0.4975, 0.0925], ["In", 0.7516, 0.7449, 0.093], ["P", 0.1244, 0.3715, 0.0461], ["As", 0.3721, 0.1276, 0.033], ["P", 0.1363, 0.8746, 0.0394], ["As", 0.3863, 0.6357, 0.0472], ["P", 0.6135, 0.3597, 0.0439], ["As", 0.8938, 0.1511, 0.0504], ["P", 0.6435, 0.8869, 0.0513], ["As", 0.8746, 0.6172, 0.0435], ["In", 0.9897, 0.278, 0.9939], ["In", 0.2762, 0.9685, 0.9816], ["In", 0.031, 0.7205, 0.9997], ["In", 0.2363, 0.5208, 0.0113], ["In", 0.534, 0.2339, 0.9835], ["In", 0.7702, 0.0213, 0.0087], ["In", 0.517, 0.7717, 0.0032], ["In", 0.7188, 0.5016, 0.0031], ["N", 0.8807, 0.4327, 0.7072], ["O", 0.5447, 0.2823, 0.9199], ["N", 0.8075, 0.6747, 0.8989], ["N", 0.4638, 0.0737, 0.7154], ["O", 0.9464, 0.373, 0.5927], ["O", 0.6733, 0.2069, 0.7371], ["N", 0.8241, 0.5647, 0.6329], ["O", 0.0819, 0.8742, 0.5103], ["O", 0.0951, 0.7485, 0.7676], ["O", 0.2577, 0.5188, 0.584], ["N", 0.2204, 0.9071, 0.834], ["Sc", 0.8584, 0.4846, 0.9041], ["Sc", 0.9809, 0.7268, 0.8903], ["O", 0.0699, 0.1853, 0.7647], ["N", 0.0579, 0.6265, 0.5783], ["Sc", 0.9329, 0.6701, 0.7786], ["Ti", 0.0945, 0.7387, 0.708], ["Sc", 0.4143, 0.7429, 0.7742], ["Sc", 0.41, 0.9077, 0.7025], ["Sc", 0.0409, 0.9068, 0.6388], ["Ti", 0.8389, 0.5716, 0.6893], ["O", 0.0327, 0.033, 0.5803], ["Sc", 0.5872, 0.7238, 0.6728], ["N", 0.4315, 0.8964, 0.9683], ["N", 0.8522, 0.5703, 0.5418], ["Ti", 0.7381, 0.472, 0.5206], ["N", 0.3063, 0.6893, 0.6276], ["Sc", 0.2352, 0.0888, 0.8669], ["O", 0.7031, 0.4126, 0.5738], ["Sc", 0.0244, 0.0251, 0.9212], ["Sc", 0.916, 0.9375, 0.7271], ["O", 0.1329, 0.3882, 0.7341], ["N", 0.0672, 0.136, 0.8707], ["Ti", 0.0397, 0.4089, 0.6936], ["O", 0.0665, 0.8912, 0.705], ["O", 0.1732, 0.8504, 0.5852], ["Ti", 0.3851, 0.2078, 0.7035], ["N", 0.9997, 0.2646, 0.6752], ["Sc", 0.729, 0.9232, 0.6488], ["O", 0.5659, 0.0223, 0.8993], ["O", 0.2208, 0.6577, 0.7068], ["Ti", 0.3569, 0.6263, 0.6805], ["N", 0.2329, 0.1734, 0.7039], ["N", 0.9723, 0.3369, 0.8479], ["O", 0.9703, 0.7711, 0.8287], ["O", 0.5142, 0.9697, 0.5409], ["O", 0.114, 0.4812, 0.6483], ["O", 0.7298, 0.9885, 0.5908], ["O", 0.5237, 0.3093, 0.6886], ["O", 0.173, 0.2406, 0.6083], ["Ti", 0.1545, 0.6161, 0.6242], ["Ti", 0.2443, 0.1252, 0.6363], ["N", 0.0907, 0.4612, 0.5163], ["O", 0.585, 0.6875, 0.7896], ["Ti", 0.3382, 0.9803, 0.7991], ["O", 0.6124, 0.6353, 0.9876], ["O", 0.353, 0.6236, 0.812], ["O", 0.1341, 0.1042, 0.4981], ["Sc", 0.3103, 0.3751, 0.878], ["Ti", 0.2576, 0.8391, 0.8861], ["N", 0.3698, 0.2245, 0.6419], ["O", 0.624, 0.893, 0.7023], ["O", 0.7548, 0.2912, 0.6446], ["N", 0.3066, 0.0282, 0.5922], ["O", 0.5019, 0.6049, 0.6455], ["Sc", 0.8185, 0.8632, 0.9278], ["O", 0.159, 0.7247, 0.8931], ["O", 0.4007, 0.7822, 0.8756], ["O", 0.4733, 0.8642, 0.6279], ["O", 0.6857, 0.7735, 0.6217], ["N", 0.4526, 0.4465, 0.8476], ["N", 0.4498, 0.7338, 0.7118], ["Sc", 0.274, 0.3831, 0.6262], ["O", 0.2695, 0.1142, 0.7999], ["Ti", 0.074, 0.4455, 0.8402], ["Sc", 0.8278, 0.2541, 0.7044], ["N", 0.1294, 0.5942, 0.9697], ["O", 0.6934, 0.6234, 0.7088], ["Ti", 0.2241, 0.5314, 0.5271], ["Sc", 0.6079, 0.4301, 0.8893], ["O", 0.6237, 0.0839, 0.981], ["N", 0.6533, 0.8292, 0.9438], ["O", 0.6048, 0.2053, 0.824], ["N", 0.4445, 0.4122, 0.5975], ["O", 0.9295, 0.9132, 0.883], ["O", 0.2236, 0.3899, 0.8173], ["Sc", 0.8511, 0.9168, 0.8272], ["Ti", 0.9837, 0.4985, 0.5579], ["O", 0.3101, 0.9165, 0.5002], ["O", 0.3159, 0.8837, 0.7541], ["N", 0.5771, 0.6155, 0.8858], ["O", 0.9869, 0.5194, 0.7993], ["Sc", 0.5016, 0.1625, 0.8736], ["N", 0.205, 0.9651, 0.9193], ["O", 0.3402, 0.2119, 0.8833], ["O", 0.5918, 0.3676, 0.5014], ["Sc", 0.5293, 0.8913, 0.8594], ["N", 0.6949, 0.8471, 0.838], ["Ti", 0.421, 0.5999, 0.8677], ["Ti", 0.4423, 0.0949, 0.5663], ["Sc", 0.7049, 0.6747, 0.8435], ["O", 0.4994, 0.5014, 0.752], ["O", 0.7151, 0.7722, 0.5392], ["N", 0.7134, 0.4897, 0.9382], ["Sc", 0.2158, 0.2622, 0.7676], ["N", 0.8363, 0.3859, 0.4899], ["Sc", 0.6564, 0.8512, 0.7741], ["Ti", 0.884, 0.9993, 0.5659], ["Ti", 0.5051, 0.2988, 0.6306], ["O", 0.6484, 0.5768, 0.4891], ["O", 0.4837, 0.6845, 0.5641], ["N", 0.5617, 0.1941, 0.5894], ["N", 0.3192, 0.5438, 0.906], ["Sc", 0.8382, 0.4233, 0.8024], ["N", 0.69, 0.0879, 0.6637], ["O", 0.0895, 0.0724, 0.6533], ["O", 0.2762, 0.9205, 0.6643], ["Ti", 0.7082, 0.1466, 0.6116], ["Ti", 0.065, 0.1507, 0.7058], ["Sc", 0.3709, 0.4661, 0.7928], ["Ti", 0.6701, 0.6507, 0.9311], ["O", 0.8854, 0.9098, 0.6633], ["Ti", 0.0765, 0.774, 0.5533], ["Ti", 0.1659, 0.5632, 0.9155], ["O", 0.9621, 0.788, 0.9481], ["Sc", 0.5562, 0.334, 0.7476], ["O", 0.9332, 0.3545, 0.9381], ["O", 0.8694, 1.0, 0.9567], ["O", 0.9995, 0.9687, 0.7891], ["O", 0.9382, 0.8318, 0.5795], ["O", 0.8409, 0.2597, 0.7816], ["O", 0.8267, 0.0849, 0.8277], ["N", 0.1455, 0.3946, 0.8972], ["Ti", 0.7225, 0.157, 0.7941], ["Ti", 0.4206, 0.5867, 0.5982], ["O", 0.0199, 0.5608, 0.8819], ["Ti", 0.0414, 0.278, 0.9016], ["O", 0.0807, 0.7389, 0.6493], ["Ti", 0.5674, 0.9565, 0.9511], ["Ti", 0.6185, 0.0631, 0.7147], ["O", 0.3562, 0.4562, 0.5085], ["O", 0.9106, 0.1005, 0.7175], ["Ti", 0.3241, 0.8668, 0.6172], ["Sc", 0.4656, 0.3367, 0.5386], ["O", 0.8295, 0.8307, 0.7646], ["Sc", 0.9724, 0.17, 0.8153], ["O", 0.7538, 0.4432, 0.8571], ["O", 0.6886, 0.4233, 0.7679], ["O", 0.4907, 0.8861, 0.7958], ["O", 0.782, 0.6003, 0.7924], ["Ti", 0.6392, 0.567, 0.7588], ["Sc", 0.1904, 0.9936, 0.5407], ["Sc", 0.0078, 0.1999, 0.6119], ["O", 0.4103, 0.0202, 0.8493], ["O", 0.0578, 0.1739, 0.9502], ["O", 0.8771, 0.0013, 0.5129], ["O", 0.3857, 0.3009, 0.7552], ["Sc", 0.5825, 0.8246, 0.5718], ["O", 0.1958, 0.6817, 0.516], ["O", 0.8568, 0.1501, 0.5887], ["Ti", 0.8058, 0.4141, 0.6137], ["N", 0.3802, 0.1854, 0.5267], ["Ti", 0.0877, 0.8575, 0.8059], ["Sc", 0.8183, 0.7003, 0.5844], ["O", 0.9564, 0.6592, 0.714], ["O", 0.6878, 0.0186, 0.7671], ["O", 0.3313, 0.4788, 0.671]]}, "definitions": "The barrier for holes is the channel's valence edge less the insulator's, and that for electrons is the insulator's conduction edge less the channel's. By our own rule, the glass's valence edge passes over one filled level for every 20 anions, which in oxides usually puts it 0.2 to 0.7 eV under the highest, and with nitrogen can put it further. Its conduction edge passes over up to as many empty levels that are spread over fewer than ten atoms.", "run_times": ["r²SCAN and HSE06 on the channel's crystal in our DFT code (8 atoms): 118 s on 16 vCPUs (AMD EPYC).", "melt, quench and vibrations of the glass with PET-MAD, 6 runs (106 atoms): 1,530 to 4,937 s each on 4 vCPUs (AMD EPYC).", "r²SCAN relaxation of the glass in our DFT code, 6 runs (106 atoms): 172 to 680 s each on 16 vCPUs (AMD EPYC, Intel Xeon).", "levels of the glass in our DFT code, once with HSE06 and twice with dielectric-dependent PBE0, 6 runs (106 atoms): 257 to 718 s each on 16 vCPUs (AMD EPYC, Intel Xeon).", "melt and quench of the insulator on the channel with PET-MAD, 10 runs (255 atoms): 918 to 1,456 s each on 16 vCPUs (AMD EPYC).", "r²SCAN relaxation of the stack in our DFT code, 10 runs (255 atoms): 336 to 811 s each on 16 vCPUs (AMD EPYC, Intel Xeon)."]}